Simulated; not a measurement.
{"title": "A matched pair for the selective deposition of Ru: Ru(tmm)(CO)₃, with no inhibitor, on Cu(110) and on SiO₂", "precursor": "Ru(tmm)(CO)₃ [tricarbonyl(trimethylenemethane)ruthenium]", "co-reactant": "H₂ [hydrogen]", "series": ["Selective deposition: Ru(tmm)(CO)₃ [tricarbonyl(trimethylenemethane)ruthenium], with no inhibitor, on two surfaces. The first is each member in turn, and the second is amorphous SiO₂ with 4.1 OH per nm²", "Selective deposition: each precursor, with no inhibitor, on two surfaces. The first is bare Cu(110), and the second is amorphous SiO₂ with 4.1 OH per nm²"], "method": "Plane-wave PAW DFT, on periodic slabs. Learned potentials quenched any glass and proposed the poses and paths, and r²SCAN+rVV10 refined the lowest, so it gives the structures, bond lengths and charges. The other functionals' energies are single points on those structures, with hybrids only where the slab has a gap. A lower pose or path may exist, and only a few sorts of first reaction were searched.", "known_errors": "Such calculations failed our test of whether they predict a measured selectivity. A kinetic rule, which we fixed beforehand, turned their energies into a call of growth on one surface, on the other, or with no selectivity. It was right for 22 of 50 published cases (44%), where always saying “no selectivity” is right for 25. Of the 25 selective cases it got 6 and had 3 backwards, and it called 9 of the other 25 selective. Where all the functionals agreed it was right for 19 of 38. On 24 further cases it got 11, as does that same guess. This tests the slabs, the energies and that rule together, and says nothing of any one energy's accuracy. The simpler comparisons of rates that are given here weren't tested themselves, and neither they nor the methods' agreement should be read as a forecast of whether or where a film grows. Each surface is one small, ideal patch, which is taken to stay as it is. A rate is that of the most reactive site that was found, however scarce, so a face with few such sites can seem as reactive as one with many. Steps, grain boundaries, dirt, later reactions, the precursor's decomposition in the gas and the growth of nuclei are left out, so a ratio of first steps' rates isn't a film's selectivity. This method's transition states missed our check against measurements: r²SCAN+rVV10 put 18 of 19, mostly of small molecules on silicon and metals, lower against the gas than experiments do, and was off by 0.38 eV on average (76% of their mean size, or 3.7 decades in a rate at 250 °C), and rev-vdW-DF2 by 0.30 eV (59%). A second check judged r²SCAN+rVV10's mean errors by pass marks that we fixed beforehand. Its measurements are mostly of small molecules, and its desorptions mostly of weakly bound ones, near 200 K. The 55 free-energy barriers to desorption from metals were 22% off, mostly too high, which passes, but is no better than guessing one value for all (rev-vdW-DF2 was 30% off, mostly too low, and misses). Without Au and Ag r²SCAN+rVV10's error is 32%, which would miss. The 31 on bare oxides and graphite were 18% off, which passes (rev-vdW-DF2 was 29% off, and misses). The 20 prefactors of desorption were 1.5 decades off, mostly too high, which only just passes, but is no better than guessing one value for all. The 16 free-energy barriers to a first reaction on metals were 26% off, mostly too low, which misses (rev-vdW-DF2 was 26% off, mostly too low, and misses). The 14 free-energy barriers to a layer's decomposition on metals were 51% off, mostly too high, which misses, and is no better than guessing one value for all (rev-vdW-DF2 was 50% off, and misses). The worst was four times too high, in a perfect layer that left its fragments no free site, and 3 more layers gave no value. The 10 chances that a precursor reacts at a collision were 4.2 decades off, too high in 8, which misses, and is no better than guessing one value for all (rev-vdW-DF2 was 4.0 decades off, too high in 8, and misses). About half of those references are our estimates from the dose that saturates a face, whereas the calculation is for its best site. The 12 chances that H₂ or CH₄ reacts at a collision with a metal were 1.6 decades off, too high in 12, which passes (rev-vdW-DF2 was 1.0 decades off, too high in 10, and passes). The 43 full layers' densities were 27% off, which misses. On metals the outcome was right for 42 of 43 molecules that react on heating, and 18 of 27 that leave whole, which misses. Another 5 of its slowest cases hadn't ended. No rate was checked for a precursor of Mo, Ru or Hf, on a native oxide, or for any precursor on a layer. The SiO₂ slab isn't in its lowest form. The values here count from the slab as it was prepared, unless they say otherwise.", "definitions": "Energies are electronic ones, in eV, with no zero-point term. A binding energy, a top and a reaction energy count from the surface and the molecule apart, and are negative where they lie lower. A reaction's top is its highest saddle, or what stands in for one, and its products may lie higher still. Its barrier is that top above the whole molecule's bound state, as it's given. No barrier was searched between that state and the gas or a path's start, so the desorption barrier is taken as the binding's size. A reaction's values are those of the site where its path was followed, and its product may lie lower at another. A table of the fastest reaction's rates takes each method's own fastest at each temperature. A star marks what is bound to the surface, and ·H a molecule or ligand that has taken up a hydrogen.", "rates": {"about": "Rates are by transition-state theory, from each named method's energies on r²SCAN+rVV10's structures, with a value for each temperature. The spread is the range of the methods' logarithms. rev-vdW-DF2 and optB88-vdW are close kin, so their agreement shows little. Gases are ideal, with their translation, rigid rotation, symmetry number and spin. Calculated vibrations are r²SCAN+rVV10's harmonic ones, of the whole molecule and of the surface's light atoms that it engages. A small imaginary one counts as real, and any under 50 cm⁻¹ is raised to that. Estimated vibrations come from a rule of ours, which turns a gas's rigid motions into soft vibrations and is fitted to calculated ones, so their prefactors are only typical ones. On 919 calculated states, most of them outside that fit, it misses the free energy's thermal part by 12% on average (about 13-fold in a rate at 280 °C), and by far more with bulky ligands, so it's shifted to match a like calculated state where there is one. Where H₂ meets a precursor's fragment, the estimate for a top or an added product is instead the median of the like calculated ones, which misses those by 7% on average. Every site is taken to cover 0.2 nm², to match the calculated one, to ignore its neighbours and to trap each molecule that strikes it while it's empty. Desorption follows from that by detailed balance. “At once” marks a constant over kT/h, about 10¹³ s⁻¹, where this theory fails and no spread is given. A reaction's rate is how fast an unreacted site is converted for good, if that were its only reaction. A product can fall back until its by-product leaves, or until a further step uses it up, which is assumed to take a second. Only the time that a site spends unreacted is counted, so a rate can exceed that step's. An H atom that splits off an arriving molecule on a metal is assumed not to return. The rate includes the wait for a molecule, so it can't exceed the collisions, and methods that all reach that limit may still differ on the barrier. Tunnelling, other conformers and a weakly bound molecule's free gliding are left out, so the spread isn't the whole error. These are single steps on an ideal face, and not rates of growth.", "celsius": [150, 250, 350], "pressures_Pa": {"precursor": 10, "co-reactant": 100}}, "surfaces": {"Cu(110)": {"is": "bare Cu(110)", "work_function_eV": {"r²SCAN+rVV10": 4.54}}, "SiO₂": {"is": "amorphous SiO₂ with 4.1 OH per nm²", "note": "This is one patch of 1.5 nm² of one glass, whose sites differ from each other and from other patches'. It has strained small rings, and hollows about 5 Å deep.", "its_form_here": "These are the values of another form of the surface, 0.02 eV below the prepared one in r²SCAN+rVV10, to which it relaxed once a molecule was taken off.", "slab's_band_edges_from_the_vacuum_eV": {"r²SCAN+rVV10": {"highest_filled": -7.92, "lowest_empty": -1.73}, "HSE06-D3(BJ)": {"highest_filled": -8.86, "lowest_empty": -1.55}}}}, "precursor_on_the_clean_surfaces": {"Cu(110)": {"doubts": ["Some of these results are doubtful; see the notes after them."], "whole_molecule": {"held_by": "6 bonds between its C and the face's Cu and 3 bonds between its Ru and the face's Cu", "shortest_distances_Å": {"its C to the face's Cu": 2.01, "its Ru to the face's Cu": 2.57}, "its_most_stretched_bond": "Ru–C, by 61%", "bader_charge_of_the_bound_molecule_e": -0.92, "binding_energy_eV": {"r²SCAN+rVV10": -2.9, "rev-vdW-DF2": -2.1, "optB88-vdW": -2.06, "spread": "0.84 eV (29%)"}, "vibrations": "calculated", "desorption": {"log10_prefactor_per_second_at_250_C": 18.7, "log10_rate_constant_per_second": {"r²SCAN+rVV10": [-15.9, -9.2, -4.8], "rev-vdW-DF2": [-6.3, -1.5, 1.7], "optB88-vdW": [-5.9, -1.2, 2.0], "spread": [10.0, 8.0, 6.8]}}}, "fastest_reaction_by_r²SCAN+rVV10_at_250_C": {"equation": "Ru(tmm)(CO)₃ → Ru(CO)₃* + tmm*", "doubts": ["Some of these results are doubtful; see the notes after them."], "sort": "scission of its Ru–tmm bond", "lengths_at_its_top_Å": {"Ru–C, parting": 3.82}, "bader_charge_of_the_gas's_atoms_at_its_end_e": -1.07, "barrier_eV": {"r²SCAN+rVV10": 0.4, "rev-vdW-DF2": 0.35, "optB88-vdW": 0.3, "spread": "0.10 eV (25%)"}, "top_eV": {"r²SCAN+rVV10": -2.5, "rev-vdW-DF2": -1.75, "optB88-vdW": -1.77, "spread": "0.75 eV (30%)"}, "reaction_energy_eV": {"r²SCAN+rVV10": -3.29, "rev-vdW-DF2": -2.39, "optB88-vdW": -2.37, "spread": "0.92 eV (28%)"}, "vibrations": "calculated", "log10_prefactor_per_second_at_250_C": 13.7, "notes_on_the_results": {"doubts": ["One of its bonds parts where no saddle was located, so its saddle is that of another stage.", "On its path the molecule comes near its periodic image, so the values include that contact.", "Its reaction energy is that of a lower form of the product, to which no way was calculated."]}}, "log10_rate_of_the_fastest_reaction_per_site_per_second": {"r²SCAN+rVV10": [4.2, 4.1, 4.1], "rev-vdW-DF2": [4.0, 3.7, 4.1], "optB88-vdW": [4.1, 3.8, 4.1], "spread": [0.2, 0.4, 0.0]}, "other_reactions": [{"equation": "Ru(tmm)(CO)₃ → Ru(tmm)(CO)₂* + CO*", "doubts": ["Some of these results are doubtful; see the notes after them."], "r²SCAN+rVV10": {"top_eV": -2.05, "reaction_energy_eV": -2.79}, "notes_on_the_results": {"doubts": ["At 250 °C its product mostly falls back.", "Its reaction energy is that of a lower form of the product, to which no way was calculated."]}}, {"equation": "Ru(tmm)(CO)₃ → C₇H₅O₃Ru* + H*, by C–H scission", "r²SCAN+rVV10": {"top_eV": -1.76, "reaction_energy_eV": -2.16}}], "notes_on_the_results": {"doubts": ["The bound molecule has a bond far longer than in the gas (Ru–C, by 61%), so it's only loosely called whole. Its binding, and the barriers that count from it, are those of a molecule that has already opened or partly come apart."]}}, "SiO₂": {"cell": "1.45 nm², 101 atoms before the gas, 1×1 k-points and 540 eV", "whole_molecule": {"held_by": "1 hydrogen bond between its O and the face's H", "shortest_distances_Å": {"its O to the face's H": 2.04}, "bader_charge_of_the_bound_molecule_e": 0.04, "binding_energy_eV": {"rev-vdW-DF2": -0.73, "optB88-vdW": -1.06, "HSE06-D3(BJ)": -0.93, "ωB97M-V": -0.89}, "vibrations": "calculated", "desorption": {"log10_prefactor_per_second_at_250_C": 17.6, "log10_rate_constant_per_second": {"r²SCAN+rVV10": [8.8, 10.5, 11.6], "rev-vdW-DF2": [10.3, 11.7, 12.7], "optB88-vdW": [6.3, 8.5, 9.9], "HSE06-D3(BJ)": [7.9, 9.8, 11.0], "ωB97M-V": [8.4, 10.2, 11.4], "spread": [4.0, 3.2, 2.8]}}}, "fastest_reaction_by_r²SCAN+rVV10_at_250_C": {"equation": "O–H* + Ru(tmm)(CO)₃ → O–Ru(CO)₃(tmm·H)*", "doubts": ["Some of these results are doubtful; see the notes after them."], "sort": "addition of the face's O–H to its tmm ligand and its Ru", "lengths_at_its_top_Å": {"O–H, parting": 1.51, "H–C, forming": 1.3, "Ru–O, forming": 3.41}, "bader_charge_of_the_gas's_atoms_at_its_end_e": 0.73, "barrier_eV": {"r²SCAN+rVV10": 1.03, "rev-vdW-DF2": 0.96, "optB88-vdW": 0.96, "HSE06-D3(BJ)": 1.05, "ωB97M-V": 1.02, "spread": "0.09 eV (9%)"}, "top_eV": {"r²SCAN+rVV10": 0.17, "rev-vdW-DF2": 0.24, "optB88-vdW": -0.1, "HSE06-D3(BJ)": 0.12, "ωB97M-V": 0.13, "spread": "0.34 eV (200%)"}, "reaction_energy_eV": {"r²SCAN+rVV10": -1.23, "rev-vdW-DF2": -1.05, "optB88-vdW": -1.39, "HSE06-D3(BJ)": -1.19, "ωB97M-V": -1.33, "spread": "0.34 eV (28%)"}, "vibrations": "calculated", "log10_prefactor_per_second_at_250_C": 12.0, "notes_on_the_results": {"doubts": ["By r²SCAN+rVV10 at 250 °C its product mostly falls back, so its rate rests on the assumed further step, and would be higher if that is quicker.", "Its reaction energy is that of a lower form of the product, to which no way was calculated."]}}, "log10_rate_of_the_fastest_reaction_per_site_per_second": {"r²SCAN+rVV10": [-3.4, -3.8, -5.5], "rev-vdW-DF2": [-4.3, -5.5, -6.9], "optB88-vdW": [-0.3, -2.2, -4.2], "HSE06-D3(BJ)": [-2.8, -4.1, -5.8], "ωB97M-V": [-3.0, -3.0]}, "other_reactions": [{"equation": "Ru(tmm)(CO)₃ → Ru(tmm)(CO)₂* + CO", "doubts": ["Some of these results are doubtful; see the notes after them."], "r²SCAN+rVV10": {"top_eV": 1.03, "reaction_energy_with_the_by_product_in_the_gas_eV": 0.93}, "notes_on_the_results": {"doubts": ["Its saddle is very loose, or another motion's."]}}]}}, "co_reactant_on_the_clean_surface": {"Cu(110)": {"whole_molecule": {"held_by": "no bond or hydrogen bond, going by distances", "shortest_distances_Å": {"its H to the face's Cu": 1.76}, "its_most_stretched_bond": "H–H, by 7%", "bader_charge_of_the_bound_molecule_e": -0.01, "binding_energy_eV": {"r²SCAN+rVV10": -0.17, "rev-vdW-DF2": -0.02, "optB88-vdW": 0.02, "spread": "0.19 eV (112%)"}, "vibrations": "calculated", "desorption": {"log10_rate_constant_per_second": {"r²SCAN+rVV10": ["at once", "at once", "at once"], "rev-vdW-DF2": ["at once", "at once", "at once"], "optB88-vdW": ["at once", "at once", "at once"]}}}, "fastest_reaction_by_r²SCAN+rVV10_at_250_C": {"equation": "H₂ → H* + H*", "doubts": ["Some of these results are doubtful; see the notes after them."], "sort": "scission of its H–H bond", "lengths_at_its_top_Å": {"H–H, parting": 1.34}, "bader_charge_of_the_gas's_atoms_at_its_end_e": -0.58, "barrier_eV": {"r²SCAN+rVV10": 0.45, "rev-vdW-DF2": 0.52, "optB88-vdW": 0.57, "spread": "0.12 eV (27%)"}, "top_eV": {"r²SCAN+rVV10": 0.28, "rev-vdW-DF2": 0.49, "optB88-vdW": 0.59, "spread": "0.31 eV (111%)"}, "reaction_energy_eV": {"r²SCAN+rVV10": -0.62, "optB88-vdW": -0.25}, "vibrations": "calculated", "log10_prefactor_per_second_at_250_C": 12.6, "notes_on_the_results": {"doubts": ["By r²SCAN+rVV10 at 250 °C its H could return within a second, so its rate holds only if that H is carried off."]}}, "log10_rate_of_the_fastest_reaction_per_site_per_second": {"r²SCAN+rVV10": [1.2, 1.8, 2.2], "rev-vdW-DF2": [-1.3, -0.3, 0.5], "optB88-vdW": [-2.4, -1.2, -0.3], "spread": [3.6, 3.0, 2.5]}}}, "comparison": {"about": "These are calculated steps on ideal slabs, and no forecast of whether or where a film grows, even where the methods agree. A rule that we built on such steps called 22 of 50 published cases of selective deposition rightly (44%), where always saying “no selectivity” gets 25. What follows comes from the same states as the rates above. The precursor's uptake is how often an empty site gains it for at least a second. Where the bound molecule stays that long, every collision is assumed to count, less any that a calculated saddle before that state turns back. Otherwise it's the collisions times the chance of its likeliest reaction that leaves its central atom there. It has a range where a product can fall back or carry that atom off, or where the whole molecule, if it ignored its neighbours, would fill most sites but leaves within a second, as the further step that uses that state up takes a second or no time. Where r²SCAN+rVV10 has a by-product leave within that second, its calculated exit is the further step, and gives no range.", "log10_of_the_precursor's_uptake_on_Cu(110)_over_that_on_SiO₂": {"r²SCAN+rVV10": [7.6, 8.0, "7.0 to 9.6"], "rev-vdW-DF2": [8.5, "7.9 to 9.6", "7.5 to 11.0"], "optB88-vdW": [4.5, "4.7 to 6.4", "4.8 to 8.3"], "spread": [4.0, 3.3, 2.7]}, "at_250_C": "By r²SCAN+rVV10, on Cu(110) the precursor binds by 2.9 eV and stays, and is assumed to be taken up at every collision, which is an upper limit, as any barrier on its way in is left out. On Cu(110) its bound state already has a bond far longer than in the gas, and so is partly reacted. On SiO₂ the precursor is taken up by reacting (O–H* + Ru(tmm)(CO)₃ → O–Ru(CO)₃(tmm·H)*), at about 10^-4 s⁻¹. Its calculated uptake is at least tenfold faster on Cu(110) by all 3 methods."}, "run_times": {"about": "Measured hours of all the calculations that this pair draws on, most of which other records share. A card is a GPU.", "programs": ["dft", "dft", "PET-MAD-S 1.6.0", "dft-python", "simple-dftd3 1.7"], "r²SCAN+rVV10": {"core_hours": 2042.3, "card_hours": 0.11}, "rev-vdW-DF2": {"core_hours": 109.03}, "optB88-vdW": {"core_hours": 79.4}, "HSE06-D3(BJ)": {"core_hours": 5.19, "card_hours": 0.09}, "ωB97M-V": {"core_hours": 29.33, "card_hours": 0.23}, "searches, and other runs": {"core_hours": 280.42, "card_hours": 0.19}}}